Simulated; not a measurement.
{"formula": "Sc5ZrCu4", "space_group": "P4/mmm", "property": "orbital make-up of the electronic states", "method": {"name": "r²SCAN, with Löwdin's projections of the states", "program": "our DFT code", "known_error": "In our tests on 61 crystals, our DFT code and VASP agreed within 0.05 eV on a centre and 1 point on a share nine times in ten, but another choice of orbitals often changes a share by 10 to 60% of itself, and typically moves a centre by 0.1 eV, or by 0.3 for an early metal's d and 0.7 for a metal's p."}, "notes": ["Our DFT code projects the states on free atoms' orbitals, made orthogonal by Löwdin's method, and our own script averages over energy, so counts and shares are approximate.", "A shell's centre is the mean energy of the middle 80% of its filled states, over all its element's atoms, and its marks are the means around their 10% and 90% points. Its count includes its share of the bonds, so a formally empty shell has one too.", "Energies are from the Fermi level, and states are counted down to −12 eV, or −17 for Sc 3d and Zr 4d. A shell may have gaps between its marks, so its centre is a mean and needn't be a level. Weight in a distant band can pull a mark far out, and the centre too.", "Densities of states are of both spins, and are converged to about 5%, except beside narrow peaks and in dips. Those at the Fermi level are averaged over about 0.1 eV, so beside a steep edge they take in its tail.", "The rest of the states lies in shells that aren't named, such as most elements' outer s, or in no orbital, as between the atoms. Most metals' empty p shells aren't projected on, so their neighbours' counts and shares take in part of that weight.", "The d shell of Sc is wide enough to take in part of the neighbours' states, so its weight in the filled states and at the Fermi level can be too high."], "caution": "The crystal's structure or ground state is in some doubt; see the notes after the results.", "structure": {"cell": {"a": 3.225, "c": 17.607}, "sites": [["Sc", "1a", 0, 0, 0], ["Sc", "2g", 0, 0, 0.1843], ["Sc", "2g", 0, 0, 0.3698], ["Zr", "1d", 0.5, 0.5, 0.5], ["Cu", "2h", 0.5, 0.5, 0.0915], ["Cu", "2h", 0.5, 0.5, 0.2767]], "relaxed_in": "r²SCAN", "starting_structure": "a calculated one from the Alexandria database"}, "values": {"filled_shells": {"Sc 3d": {"electrons_per_atom": 1.9, "centre_eV": -1.7, "lower_mark_eV": -4.0, "upper_mark_eV": -0.2}, "Zr 4d": {"electrons_per_atom": 3.3, "centre_eV": -1.0, "lower_mark_eV": -2.2, "upper_mark_eV": -0.2}, "Cu 3d": {"electrons_per_atom": 9.7, "centre_eV": -3.36, "lower_mark_eV": -3.8, "upper_mark_eV": -2.8}}, "states_at_the_fermi_level_per_eV_per_atom": 0.74, "mean_states_per_eV_per_atom_in_ranges_from_the_fermi_level": {"−1.5 to 0 eV": 0.76, "−0.3 to 0 eV": 0.77, "0 to 0.3 eV": 0.74, "0 to 1.5 eV": 0.94}, "shares_at_the_fermi_level_percent": {"Sc 3d": 51, "Zr 4d": 17, "Cu 3d": 5, "the rest": 27}, "states_at_the_fermi_level_per_eV_per_atom_of_its_element": {"Sc 3d": 0.76, "Zr 4d": 1.25, "Cu 3d": 0.09}}, "ground_state": {"method": "r²SCAN", "program": "our DFT code", "energy_above_hull_meV_per_atom": 20, "magnetic_order": "antiferromagnetic", "kind_of_order_is_decided_in_this_method": false}, "notes_on_the_results": {"notes": ["Within 1.5 eV of the Fermi level the density of states, per eV and atom and averaged over about 0.1 eV, is highest (1.62) at +0.70 eV. It stays above half of that from +0.28 to +0.88 eV. Within 1.5 eV of the Fermi level it is lowest (0.47) at the lower end of that range.", "The remaining notes are on the crystal's structure and ground state.", "The magnetic order is undecided, since the lowest states are too close to rank with confidence. Only some starts reach its moments, and DFT often gives such a metal moments that the real one lacks, so this one's may not be real."]}, "run_times": {"this_property": ["Our DFT code, r²SCAN single point with density of states (20 atoms, 192 k-points, 900-point k-mesh for the density of states, spin-polarised): 86 s on 16 vCPUs (AMD EPYC)."]}}